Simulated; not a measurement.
{"formula": "PaCr2B6", "space_group": "Immm", "property": "Bader charges", "method": {"name": "r²SCAN, with Bader's analysis of the density", "program": "our DFT code", "known_error": "In our tests on over 100 crystals, our DFT code's and VASP's mean charges of an element differed by 0.01 e in the median, and by about 0.3 e at most, in perchlorates, where our DFT code's match a calculation with all the electrons."}, "notes": ["Sites are numbered by element in the order of the structure's list, and are given only where an element's atoms differ by 0.05 e or more.", "A Bader charge is not an oxidation state: in a salt it's usually smaller, and in an alloy it also counts how the atoms share the space.", "Our own script averages the atoms' charges, and gives any maximum of the density on a bond between two like atoms of a non-metal or metalloid to those atoms.", "Electrons between the atoms, as in an electride, count as an atom's unless the density has a maximum there.", "The values leave out spin–orbit coupling.", "The remaining notes are on the crystal's structure and ground state.", "Few compounds of Pa have been made, so a missing competing phase is likelier than usual.", "DFT can miss strong correlation in the 5f bands of protactinium, so the real states at the Fermi level may be quite different."], "structure": {"cell": {"a": 3.053, "b": 6.44, "c": 8.287}, "sites": [["Pa", "2a", 0, 0, 0], ["Cr", "4j", 0.5, 0, 0.3444], ["B", "4h", 0, 0.1437, 0.5], ["B", "8l", 0, 0.239, 0.3046]], "relaxed_in": "r²SCAN", "starting_structure": "a calculated one, made by putting other elements into a structure from the Materials Project or the Crystallography Open Database and relaxing it with the learned potential PET-OMat"}, "values": {"mean_charges_e": {"Pa": 1.72, "Cr": 0.9, "B": -0.59}, "charges_of_unlike_sites_e": {"B1": -0.63, "B2": -0.57}, "mean_basin_volumes_Å3": {"Pa": 17.3, "Cr": 8.4, "B": 7.9}}, "ground_state": {"method": "r²SCAN", "program": "our DFT code", "energy_above_hull_meV_per_atom": 0, "magnetic_order": "none"}, "run_times": {"this_property": ["Our DFT code, r²SCAN single point with Bader charges (9 atoms, 1,152 k-points, spin-polarised): 27 s on 16 vCPUs (AMD EPYC)."]}}